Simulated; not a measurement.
{"formula": "LaAuAsO", "space_group": "P4/nmm", "property": "relaxed structure and formation energy", "method": {"name": "r²SCAN", "program": "dft", "known_error": "On compounds other than oxides and halides in our tests, it missed measured formation enthalpies by 0.06 eV per atom and volumes by 1.6% on average. Its competing phases and elements may have used any of our builds. Put on one zero, their energies agreed within 0.13 meV per atom in nine of ten, but about one magnetic run in fifty ended in another state."}, "notes": ["A learned potential took the relaxation's first steps, and DFT finished it. No distortion of lower symmetry was looked for, except any that an order of spins or orbitals brings, so the crystal may be unstable against one.", "The values with spin–orbit coupling rest on a further run, with no atom moved. All the others leave it out.", "The hull is built from a list of measured and predicted phases of these elements, in the same method. Most of those were relaxed by a learned potential and then loosely by DFT, which in a few left the potential's cell as it was.", "In our tests the cohesive energies of 22 transition metals missed by 0.4 eV per atom on average, and a compound carries its elements' errors in proportion.", "The states at the Fermi level are averaged over about 0.1 eV.", "The formation energy is relative to double hcp La, fcc Au, black As (not its usual form) and O₂ molecules.", "Our list of phases has no other structure of this formula, so none was compared."], "structure": {"origin_choice": 2, "cell": {"a": 4.212, "c": 8.802}, "sites": [["La", "2c", 0.25, 0.25, 0.3682], ["Au", "2a", 0.75, 0.25, 0], ["As", "2c", 0.25, 0.25, 0.8195], ["O", "2b", 0.75, 0.25, 0.5]], "relaxed_in": "r²SCAN", "before_relaxation": {"source": "a calculated one from the Open Quantum Materials Database", "space_group": "P4/nmm", "origin_choice": 2, "cell": {"a": 4.204, "c": 8.834}, "sites": [["La", "2c", 0.25, 0.25, 0.3679], ["Au", "2a", 0.75, 0.25, 0], ["As", "2c", 0.25, 0.25, 0.8148], ["O", "2b", 0.75, 0.25, 0.5]]}}, "values": {"formation_energy_eV_per_atom": -1.832, "energy_above_hull_meV_per_atom": 89, "cohesive_energy_eV_per_atom": 5.1, "band_gap_eV": 0.0, "states_at_fermi_level_per_eV_per_atom": 0.61, "unenhanced_sommerfeld_coefficient_mJ_per_K2_per_mol_of_atoms": 1.43, "density_g_per_cm3": 9.08, "volume_Å3_per_atom": 19.52, "magnetic_order": "none", "formation_energy_with_spin_orbit_eV_per_atom": -1.84, "band_gap_with_spin_orbit_eV": 0.0, "states_at_fermi_level_with_spin_orbit_per_eV_per_atom": 0.58, "dimensions_of_bonding": 3, "is_polar": false, "nearest_neighbours_Å": {"La–O": 2.4, "Au–As": 2.64}, "neighbours": {"La": "4 O at 2.40 Å and 4 As at 3.41 Å [1 more As at 3.97 Å]", "Au": "4 As at 2.64 Å and 4 Au at 2.98 Å [AuAs₄ tetrahedron]", "As": "4 Au at 2.64 Å and 4 La at 3.41 Å", "O": "4 La at 2.40 Å"}, "shortest_distances_of_other_pairs_Å": {"La–La": 3.78, "La–Au": 3.87}, "lowest_mixture_of_other_formulas": [{"formula": "La10Au3As8O10", "space_group": "I4/m", "share_of_atoms": 0.775, "formation_energy_eV_per_atom": -2.473, "structure_is_by_analogy": true}, {"formula": "Au", "share_of_atoms": 0.142}, {"formula": "Au2As3", "space_group": "C2/m", "share_of_atoms": 0.083, "formation_energy_eV_per_atom": -0.048, "structure_is_by_analogy": true}], "energy_above_that_mixture_meV_per_atom": 89}, "notes_on_the_results": {"notes": ["Through its 4 As and 4 O, La shares faces with 4 La, edges with 4 La and 4 Au, and corners with 4 La and 8 Au. Through its 4 As, Au shares edges with 4 La and 4 Au, and corners with 8 La and 4 Au (Au–As–Au 106°).", "No lower state came from starting with parallel or opposed spins."]}, "run_times": {"relaxation_and_ground_state": ["The learned potential PET-MAD, first guess at the structure, which DFT may not use (8 atoms): 15 s on 4 vCPUs (AMD EPYC).", "r²SCAN single point, 10 runs: from 8 s (8 atoms, 196 k-points, light settings) to 26 s (8 atoms, 196 k-points, spin-polarised, light settings) on 4 vCPUs (AMD EPYC), summing to 2.6 min.", "r²SCAN single point, 2 runs (16 atoms, 108 k-points, spin-polarised, light settings): 14 to 16 s each on 16 vCPUs (AMD EPYC).", "r²SCAN relaxation (8 atoms, 294 k-points, 7 steps): 19 s on 4 vCPUs (AMD EPYC).", "r²SCAN single point with band energies (8 atoms, 294 k-points, bands at 148 k-points): 15 s on 4 vCPUs (AMD EPYC).", "r²SCAN single point with density of states (8 atoms, 128 k-points, 1,024-point k-mesh for the density of states): 14 s on 4 vCPUs (AMD EPYC).", "r²SCAN+SOC single point with density of states (8 atoms, 128 k-points, 1,024-point k-mesh for the density of states): 15 s on 16 vCPUs (AMD EPYC).", "Together these used 27 vCPU-minutes."]}}